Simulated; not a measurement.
{"material": "amorphous Si₀.₇Ti₀.₃O₂ on 4H-SiC", "family": "amorphous insulators on GaN and silicon carbide", "design": {"channel": "4H-SiC", "host": "Si", "guest": "Ti", "share": 0.3, "nitrogen": 0}, "what": "one periodic stack of amorphous Si₀.₇Ti₀.₃O₂ and 4H-SiC(0001), with two interfaces", "formula": "Ti10C120H24O80Si144", "method": "Quenched from the melt with the learned potential PET-MAD, and partly relaxed in r²SCAN with the channel's inner planes held. The barriers use this stack's line-up, HSE06 edges for the channel, and dielectric-dependent PBE0 edges for the vibrating glass. The channel is two mirrored halves, whose backs are capped with hydrogen and face each other across a gap.", "check_against_measurements": {"summary": "Barriers for holes were compared with 18 photoemission values from three groups, mostly of simple oxides on GaN. A change of insulator within one group's values was 0.63 eV off, against 1.03 eV for predicting no change, but among the metal oxides alone it was hardly better than predicting no change. Barriers for electrons failed the same check (1.6 eV off, no better than no change), and oxynitrides, the interface's own dipole and the other properties are unchecked.", "properties": {"barrier for holes": {"bar": "missed, with an error in a change of 0.63 eV, where 0.5 was allowed and predicting no change gives 1.03", "least_change_taken_as_resolved": "0.65 eV"}}, "failed": {"barrier for electrons": "an error in a change of 1.63 eV, against a bar of 0.50 and 1.60 for predicting no change"}}, "known_limit": "Against 12 measured cases on GaN and SiC, ten of this method's conduction edges were within about 0.8 eV, as often high as low. MgO's was about 3 eV too low, and that of an oxide of Al and Ti 1.5 eV too high. So a change in the barrier for electrons between insulators was no better than predicting none.", "caveats": ["By our own rule, a cell is partly crystallised if its cations' strongest Bragg peak is over half a perfect crystal's. Glassy ones have 0.15 to 0.4 of it, and some lie between.", "The hybrid's gaps of these glasses can miss those of real films by about 2 eV either way. Silica's is 9.9 eV against a measured 8.9 (Afanas'ev and Stesmans, 2000), and MgO's barriers on GaN are 2.3 eV for holes and 0.1 for electrons, against a measured 1.2 and 2.8 (Supardan and colleagues, 2019)."], "against_photoemission": "This very pair wasn't compared. In the check's SiO₂ on 4H-SiC, the insulator's conduction edge over the channel's valence edge is 0.13 eV above one group's measured value, and the barrier for holes is 0.88 eV above one group's measured value. This design may miss by another amount.", "quench_ps": 13.8, "partly_crystallised": false, "strongest_bragg_peak_of_the_cations": 0.267, "barriers_ev": {"electrons": 0.499, "holes": 3.576}, "r2scan_gap_at_one_k_point_ev": 1.606, "largest_force_left_ev_angstrom": 0.058, "structure_from_learned_potential": {"lattice_angstrom": [[9.228, 5.328, 0.0], [-9.228, 5.328, 0.0], [0.0, 0.0, 46.624]], "sites_fractional": [["Si", 0.0003, 0.5057, 0.5867], ["Si", 0.163, 0.8302, 0.5903], ["Si", 0.9984, 0.0025, 0.587], ["Si", 0.1644, 0.335, 0.5859], ["Si", 0.3293, 0.668, 0.5865], ["Si", 0.3269, 0.1676, 0.5888], ["Si", 0.4962, 0.5021, 0.5875], ["Si", 0.6594, 0.832, 0.5872], ["Si", 0.5017, 0.007, 0.5886], ["Si", 0.6718, 0.3404, 0.5889], ["Si", 0.8276, 0.67, 0.5895], ["Si", 0.8354, 0.1747, 0.589], ["C", 0.1662, 0.6698, 0.5737], ["C", 0.3306, 0.0011, 0.5763], ["C", 0.1645, 0.1678, 0.5727], ["C", 0.3313, 0.5019, 0.5733], ["C", 0.4965, 0.8375, 0.574], ["C", 0.4989, 0.3344, 0.5763], ["C", 0.6635, 0.6676, 0.5738], ["C", 0.8292, 0.0018, 0.5757], ["C", 0.6676, 0.1714, 0.5747], ["C", 0.833, 0.5068, 0.5742], ["C", 0.9977, 0.8338, 0.5756], ["C", 0.9992, 0.3372, 0.5736], ["Si", 0.1667, 0.6674, 0.5336], ["Si", 0.3325, 0.9999, 0.5347], ["Si", 0.1665, 0.1666, 0.5332], ["Si", 0.333, 0.5002, 0.5333], ["Si", 0.4994, 0.8344, 0.5337], ["Si", 0.4998, 0.3333, 0.5346], ["Si", 0.6664, 0.6666, 0.5337], ["Si", 0.8324, 0.0005, 0.5343], ["Si", 0.667, 0.1676, 0.5342], ["Si", 0.833, 0.5015, 0.534], ["Si", 0.9996, 0.8329, 0.5345], ["Si", 0.9995, 0.3337, 0.5336], ["C", 0.1667, 0.5, 0.5204], ["C", 0.3333, 0.8333, 0.5204], ["C", 0.1667, 1.0, 0.5204], ["C", 0.3333, 0.3333, 0.5204], ["C", 0.5, 0.6667, 0.5204], ["C", 0.5, 0.1667, 0.5204], ["C", 0.6667, 0.5, 0.5204], ["C", 0.8333, 0.8333, 0.5204], ["C", 0.6667, 1.0, 0.5204], ["C", 0.8333, 0.3333, 0.5204], ["C", 0.0, 0.6667, 0.5204], ["C", 0.0, 0.1667, 0.5204], ["Si", 0.1667, 0.5, 0.4798], ["Si", 0.3333, 0.8333, 0.4798], ["Si", 0.1667, 1.0, 0.4798], ["Si", 0.3333, 0.3333, 0.4798], ["Si", 0.5, 0.6667, 0.4798], ["Si", 0.5, 0.1667, 0.4798], ["Si", 0.6667, 0.5, 0.4798], ["Si", 0.8333, 0.8333, 0.4798], ["Si", 0.6667, 1.0, 0.4798], ["Si", 0.8333, 0.3333, 0.4798], ["Si", 0.0, 0.6667, 0.4798], ["Si", 0.0, 0.1667, 0.4798], ["C", 0.1667, 0.6667, 0.4662], ["C", 0.3333, 0.0, 0.4662], ["C", 0.1667, 0.1667, 0.4662], ["C", 0.3333, 0.5, 0.4662], ["C", 0.5, 0.8333, 0.4662], ["C", 0.5, 0.3333, 0.4662], ["C", 0.6667, 0.6667, 0.4662], ["C", 0.8333, 0.0, 0.4662], ["C", 0.6667, 0.1667, 0.4662], ["C", 0.8333, 0.5, 0.4662], ["C", 0.0, 0.8333, 0.4662], ["C", 0.0, 0.3333, 0.4662], ["Si", 0.1667, 0.6667, 0.4257], ["Si", 0.3333, 0.0, 0.4257], ["Si", 0.1667, 0.1667, 0.4257], ["Si", 0.3333, 0.5, 0.4257], ["Si", 0.5, 0.8333, 0.4257], ["Si", 0.5, 0.3333, 0.4257], ["Si", 0.6667, 0.6667, 0.4257], ["Si", 0.8333, 0.0, 0.4257], ["Si", 0.6667, 0.1667, 0.4257], ["Si", 0.8333, 0.5, 0.4257], ["Si", 0.0, 0.8333, 0.4257], ["Si", 0.0, 0.3333, 0.4257], ["C", 1.0, 0.5, 0.4124], ["C", 0.1667, 0.8333, 0.4124], ["C", 0.0, 0.0, 0.4124], ["C", 0.1667, 0.3333, 0.4124], ["C", 0.3333, 0.6667, 0.4124], ["C", 0.3333, 0.1667, 0.4124], ["C", 0.5, 0.5, 0.4124], ["C", 0.6667, 0.8333, 0.4124], ["C", 0.5, 1.0, 0.4124], ["C", 0.6667, 0.3333, 0.4124], ["C", 0.8333, 0.6667, 0.4124], ["C", 0.8333, 0.1667, 0.4124], ["Si", 1.0, 0.5, 0.3718], ["Si", 0.1667, 0.8333, 0.3718], ["Si", 0.0, 0.0, 0.3718], ["Si", 0.1667, 0.3333, 0.3718], ["Si", 0.3333, 0.6667, 0.3718], ["Si", 0.3333, 0.1667, 0.3718], ["Si", 0.5, 0.5, 0.3718], ["Si", 0.6667, 0.8333, 0.3718], ["Si", 0.5, 1.0, 0.3718], ["Si", 0.6667, 0.3333, 0.3718], ["Si", 0.8333, 0.6667, 0.3718], ["Si", 0.8333, 0.1667, 0.3718], ["C", 0.1667, 0.6667, 0.3582], ["C", 0.3333, 0.0, 0.3582], ["C", 0.1667, 0.1667, 0.3582], ["C", 0.3333, 0.5, 0.3582], ["C", 0.5, 0.8333, 0.3582], ["C", 0.5, 0.3333, 0.3582], ["C", 0.6667, 0.6667, 0.3582], ["C", 0.8333, 0.0, 0.3582], ["C", 0.6667, 0.1667, 0.3582], ["C", 0.8333, 0.5, 0.3582], ["C", 0.0, 0.8333, 0.3582], ["C", 0.0, 0.3333, 0.3582], ["H", 0.1667, 0.6667, 0.3353], ["H", 0.3333, 0.0, 0.3353], ["H", 0.1667, 0.1667, 0.3353], ["H", 0.3333, 0.5, 0.3353], ["H", 0.5, 0.8333, 0.3353], ["H", 0.5, 0.3333, 0.3353], ["H", 0.6667, 0.6667, 0.3353], ["H", 0.8333, 0.0, 0.3353], ["H", 0.6667, 0.1667, 0.3353], ["H", 0.8333, 0.5, 0.3353], ["H", 0.0, 0.8333, 0.3353], ["H", 0.0, 0.3333, 0.3353], ["Si", 0.0045, 0.5027, 0.9999], ["Si", 0.1658, 0.8358, 0.998], ["Si", 0.9968, 0.0034, 0.9989], ["Si", 0.1687, 0.337, 0.0005], ["Si", 0.3333, 0.6674, 0.0013], ["Si", 0.3446, 0.1677, 0.9976], ["Si", 0.4984, 0.5005, 0.9994], ["Si", 0.6695, 0.8415, 0.0009], ["Si", 0.5016, 0.9994, 0.0024], ["Si", 0.6694, 0.3328, 0.0004], ["Si", 0.8304, 0.6697, 0.9991], ["Si", 0.8357, 0.1703, 0.0042], ["C", 0.1671, 0.6712, 0.0134], ["C", 0.3323, 0.9994, 0.0132], ["C", 0.1719, 0.1678, 0.0103], ["C", 0.3346, 0.5011, 0.0143], ["C", 0.4999, 0.8327, 0.014], ["C", 0.5028, 0.3357, 0.013], ["C", 0.6647, 0.6692, 0.0127], ["C", 0.8359, 0.0024, 0.0158], ["C", 0.6669, 0.168, 0.0155], ["C", 0.8356, 0.5029, 0.0118], ["C", 0.9995, 0.8363, 0.0119], ["C", 0.0037, 0.3379, 0.0149], ["Si", 0.1666, 0.6679, 0.0539], ["Si", 0.3324, 0.9998, 0.0538], ["Si", 0.168, 0.1667, 0.053], ["Si", 0.3337, 0.5, 0.0543], ["Si", 0.4999, 0.833, 0.0544], ["Si", 0.5, 0.3334, 0.0537], ["Si", 0.6662, 0.667, 0.0537], ["Si", 0.834, 0.9998, 0.055], ["Si", 0.6664, 0.167, 0.055], ["Si", 0.8338, 0.5005, 0.0535], ["Si", 0.9999, 0.834, 0.0533], ["Si", 0.0012, 0.3348, 0.0547], ["C", 0.1667, 0.5, 0.0674], ["C", 0.3333, 0.8333, 0.0674], ["C", 0.1667, 1.0, 0.0674], ["C", 0.3333, 0.3333, 0.0674], ["C", 0.5, 0.6667, 0.0674], ["C", 0.5, 0.1667, 0.0674], ["C", 0.6667, 0.5, 0.0674], ["C", 0.8333, 0.8333, 0.0674], ["C", 0.6667, 1.0, 0.0674], ["C", 0.8333, 0.3333, 0.0674], ["C", 0.0, 0.6667, 0.0674], ["C", 0.0, 0.1667, 0.0674], ["Si", 0.1667, 0.5, 0.108], ["Si", 0.3333, 0.8333, 0.108], ["Si", 0.1667, 1.0, 0.108], ["Si", 0.3333, 0.3333, 0.108], ["Si", 0.5, 0.6667, 0.108], ["Si", 0.5, 0.1667, 0.108], ["Si", 0.6667, 0.5, 0.108], ["Si", 0.8333, 0.8333, 0.108], ["Si", 0.6667, 1.0, 0.108], ["Si", 0.8333, 0.3333, 0.108], ["Si", 0.0, 0.6667, 0.108], ["Si", 0.0, 0.1667, 0.108], ["C", 0.1667, 0.6667, 0.1215], ["C", 0.3333, 0.0, 0.1215], ["C", 0.1667, 0.1667, 0.1215], ["C", 0.3333, 0.5, 0.1215], ["C", 0.5, 0.8333, 0.1215], ["C", 0.5, 0.3333, 0.1215], ["C", 0.6667, 0.6667, 0.1215], ["C", 0.8333, 0.0, 0.1215], ["C", 0.6667, 0.1667, 0.1215], ["C", 0.8333, 0.5, 0.1215], ["C", 0.0, 0.8333, 0.1215], ["C", 0.0, 0.3333, 0.1215], ["Si", 0.1667, 0.6667, 0.162], ["Si", 0.3333, 0.0, 0.162], ["Si", 0.1667, 0.1667, 0.162], ["Si", 0.3333, 0.5, 0.162], ["Si", 0.5, 0.8333, 0.162], ["Si", 0.5, 0.3333, 0.162], ["Si", 0.6667, 0.6667, 0.162], ["Si", 0.8333, 0.0, 0.162], ["Si", 0.6667, 0.1667, 0.162], ["Si", 0.8333, 0.5, 0.162], ["Si", 0.0, 0.8333, 0.162], ["Si", 0.0, 0.3333, 0.162], ["C", 1.0, 0.5, 0.1754], ["C", 0.1667, 0.8333, 0.1754], ["C", 0.0, 0.0, 0.1754], ["C", 0.1667, 0.3333, 0.1754], ["C", 0.3333, 0.6667, 0.1754], ["C", 0.3333, 0.1667, 0.1754], ["C", 0.5, 0.5, 0.1754], ["C", 0.6667, 0.8333, 0.1754], ["C", 0.5, 1.0, 0.1754], ["C", 0.6667, 0.3333, 0.1754], ["C", 0.8333, 0.6667, 0.1754], ["C", 0.8333, 0.1667, 0.1754], ["Si", 1.0, 0.5, 0.216], ["Si", 0.1667, 0.8333, 0.216], ["Si", 0.0, 0.0, 0.216], ["Si", 0.1667, 0.3333, 0.216], ["Si", 0.3333, 0.6667, 0.216], ["Si", 0.3333, 0.1667, 0.216], ["Si", 0.5, 0.5, 0.216], ["Si", 0.6667, 0.8333, 0.216], ["Si", 0.5, 1.0, 0.216], ["Si", 0.6667, 0.3333, 0.216], ["Si", 0.8333, 0.6667, 0.216], ["Si", 0.8333, 0.1667, 0.216], ["C", 0.1667, 0.6667, 0.2295], ["C", 0.3333, 0.0, 0.2295], ["C", 0.1667, 0.1667, 0.2295], ["C", 0.3333, 0.5, 0.2295], ["C", 0.5, 0.8333, 0.2295], ["C", 0.5, 0.3333, 0.2295], ["C", 0.6667, 0.6667, 0.2295], ["C", 0.8333, 0.0, 0.2295], ["C", 0.6667, 0.1667, 0.2295], ["C", 0.8333, 0.5, 0.2295], ["C", 0.0, 0.8333, 0.2295], ["C", 0.0, 0.3333, 0.2295], ["H", 0.1667, 0.6667, 0.2525], ["H", 0.3333, 0.0, 0.2525], ["H", 0.1667, 0.1667, 0.2525], ["H", 0.3333, 0.5, 0.2525], ["H", 0.5, 0.8333, 0.2525], ["H", 0.5, 0.3333, 0.2525], ["H", 0.6667, 0.6667, 0.2525], ["H", 0.8333, 0.0, 0.2525], ["H", 0.6667, 0.1667, 0.2525], ["H", 0.8333, 0.5, 0.2525], ["H", 0.0, 0.8333, 0.2525], ["H", 0.0, 0.3333, 0.2525], ["O", 0.0308, 0.5048, 0.9648], ["Si", 0.8671, 0.2692, 0.7547], ["Si", 0.5417, 0.4499, 0.6958], ["O", 0.1709, 0.3603, 0.9655], ["Ti", 0.3744, 0.7542, 0.835], ["O", 0.6936, 0.215, 0.6697], ["Si", 0.8284, 0.0248, 0.9531], ["O", 0.8419, 0.0062, 0.8509], ["O", 0.5732, 0.3354, 0.7126], ["O", 0.0161, 0.2881, 0.8555], ["O", 0.4891, 0.6337, 0.9103], ["O", 0.4527, 0.0298, 0.7296], ["O", 0.6738, 0.5322, 0.9188], ["Si", 0.5626, 0.0587, 0.6566], ["O", 0.6138, 0.6843, 0.7737], ["O", 0.3482, 0.9068, 0.8316], ["O", 0.7005, 0.3583, 0.6233], ["O", 0.3466, 0.2955, 0.91], ["Si", 0.8053, 0.6879, 0.9304], ["O", 0.1595, 0.8396, 0.9626], ["O", 0.0114, 0.4997, 0.8852], ["Ti", 0.1894, 0.5994, 0.7732], ["O", 0.7122, 0.5217, 0.8002], ["Si", 0.2463, 0.1381, 0.8944], ["O", 0.5697, 0.833, 0.8292], ["O", 0.4904, 0.6748, 0.669], ["O", 0.9661, 0.4822, 0.6716], ["O", 0.7696, 0.2501, 0.7279], ["O", 0.8721, 0.4217, 0.8392], ["Ti", 0.4044, 0.0996, 0.8348], ["O", 0.6713, 0.5436, 0.6735], ["O", 0.7737, 0.2222, 0.8813], ["Si", 0.7212, 0.8453, 0.8397], ["O", 0.0837, 0.1259, 0.8232], ["O", 0.2062, 0.7555, 0.9115], ["O", 0.7933, 0.7911, 0.8158], ["O", 0.1552, 0.806, 0.6246], ["O", 0.2918, 0.6597, 0.8686], ["O", 0.2721, 0.6171, 0.8073], ["Si", 0.1778, 0.6092, 0.8949], ["O", 0.2974, 0.1681, 0.6236], ["O", 0.6191, 0.9551, 0.6688], ["Si", 0.5317, 0.1551, 0.9519], ["O", 0.5995, 0.9182, 0.8947], ["O", 0.6203, 0.8299, 0.7163], ["O", 0.6251, 0.8035, 0.6216], ["O", 0.5933, 0.223, 0.8289], ["O", 0.8404, 0.1657, 0.9697], ["O", 0.3334, 0.164, 0.8072], ["Si", 0.232, 0.225, 0.6942], ["O", 0.1982, 0.5088, 0.9189], ["Ti", 0.8488, 0.3546, 0.6449], ["Ti", 0.0849, 0.677, 0.6576], ["Si", 0.8019, 0.6931, 0.6593], ["O", 0.8063, 0.3012, 0.7833], ["Ti", 0.5924, 0.1806, 0.7087], ["O", 0.5099, 0.0093, 0.9676], ["O", 0.0977, 0.1199, 0.8802], ["O", 0.3382, 0.661, 0.6219], ["O", 0.5145, 0.0229, 0.6237], ["O", 0.8171, 0.6727, 0.9647], ["O", 0.9585, 0.7306, 0.6706], ["O", 0.3172, 0.6496, 0.9664], ["Si", 0.1346, 0.8388, 0.9277], ["O", 0.0565, 0.4009, 0.7561], ["O", 0.5791, 0.1343, 0.92], ["O", 0.3399, 0.661, 0.7496], ["Si", 0.9169, 0.3556, 0.866], ["Si", 0.6311, 0.8236, 0.6816], ["O", 0.1885, 0.2437, 0.7736], ["Ti", 0.5212, 0.6831, 0.7412], ["Si", 0.1507, 0.1706, 0.6343], ["Si", 0.4804, 0.6602, 0.6346], ["O", 0.8199, 0.0832, 0.9217], ["O", 0.3865, 0.1643, 0.9628], ["Si", 0.7494, 0.6808, 0.7886], ["O", 0.6856, 0.8797, 0.9665], ["O", 0.8791, 0.7344, 0.7652], ["Si", 0.0928, 0.2624, 0.7495], ["O", 0.9682, 0.0089, 0.9638], ["O", 0.5204, 0.5414, 0.7214], ["O", 0.4862, 0.4915, 0.9643], ["O", 0.4414, 0.0583, 0.6775], ["O", 0.0022, 0.5121, 0.6213], ["O", 0.774, 0.8208, 0.6711], ["O", 0.8487, 0.2025, 0.6237], ["Ti", 0.4825, 0.4725, 0.9251], ["O", 0.9195, 0.1474, 0.7536], ["O", 0.9658, 0.7436, 0.9187], ["Ti", 0.7412, 0.3738, 0.8114], ["Si", 0.055, 0.8143, 0.764], ["O", 0.7628, 0.81, 0.9204], ["Si", 0.6292, 0.7808, 0.8986], ["Ti", 0.2831, 0.9426, 0.7075], ["O", 0.1647, 0.2849, 0.7188], ["Si", 0.0106, 0.1338, 0.8528], ["O", 0.6618, 0.3069, 0.9655], ["O", 0.6741, 0.7427, 0.868], ["O", 0.2026, 0.0039, 0.9165], ["O", 0.0124, 0.0236, 0.6218], ["O", 0.2254, 0.7802, 0.6834], ["O", 0.1046, 0.9622, 0.7822], ["Si", 0.1768, 0.5062, 0.9527], ["O", 0.0983, 0.7007, 0.7791], ["O", 0.343, 0.1261, 0.8688], ["O", 0.1625, 0.3179, 0.6208], ["O", 0.1212, 0.1709, 0.6677], ["Si", 0.174, 0.1203, 0.7962], ["O", 0.3823, 0.3568, 0.6817], ["O", 0.4865, 0.5198, 0.6225], ["Si", 0.6914, 0.0911, 0.9041], ["O", 0.8086, 0.6755, 0.6244], ["O", 0.2433, 0.0917, 0.7064], ["O", 0.1317, 0.8442, 0.7336]]}, "structure_after_r2scan": {"lattice_angstrom": [[9.228, 5.328, 0.0], [-9.228, 5.328, 0.0], [0.0, 0.0, 46.624]], "sites_fractional": [["Si", 0.0003, 0.5033, 0.5861], ["Si", 0.1633, 0.8278, 0.59], ["Si", 0.9981, 0.9999, 0.5868], ["Si", 0.1644, 0.3324, 0.5859], ["Si", 0.3296, 0.6655, 0.5864], ["Si", 0.3276, 0.1653, 0.5883], ["Si", 0.4963, 0.4997, 0.5872], ["Si", 0.6597, 0.8294, 0.587], ["Si", 0.5022, 0.0034, 0.5883], ["Si", 0.6715, 0.3374, 0.5885], ["Si", 0.8281, 0.6673, 0.5888], ["Si", 0.8351, 0.1717, 0.5884], ["C", 0.1665, 0.6677, 0.5736], ["C", 0.3315, 0.999, 0.5764], ["C", 0.1646, 0.1658, 0.5726], ["C", 0.3309, 0.4994, 0.5733], ["C", 0.4968, 0.8351, 0.574], ["C", 0.4991, 0.3325, 0.5762], ["C", 0.664, 0.6656, 0.5737], ["C", 0.8292, 0.9993, 0.5756], ["C", 0.6671, 0.1687, 0.5745], ["C", 0.8329, 0.5042, 0.574], ["C", 0.998, 0.832, 0.5755], ["C", 0.9995, 0.3351, 0.5735], ["Si", 0.1668, 0.6671, 0.5336], ["Si", 0.3326, 0.9994, 0.5347], ["Si", 0.1665, 0.1663, 0.5332], ["Si", 0.3327, 0.4997, 0.5333], ["Si", 0.4993, 0.8339, 0.5337], ["Si", 0.5, 0.333, 0.5345], ["Si", 0.6665, 0.6662, 0.5337], ["Si", 0.8322, 0.9998, 0.5342], ["Si", 0.6669, 0.1671, 0.5341], ["Si", 0.833, 0.501, 0.5339], ["Si", 0.9997, 0.8326, 0.5344], ["Si", 0.9998, 0.3334, 0.5335], ["C", 0.1667, 0.5, 0.5204], ["C", 0.3333, 0.8333, 0.5204], ["C", 0.1667, 1.0, 0.5204], ["C", 0.3333, 0.3333, 0.5204], ["C", 0.5, 0.6667, 0.5204], ["C", 0.5, 0.1667, 0.5204], ["C", 0.6667, 0.5, 0.5204], ["C", 0.8333, 0.8333, 0.5204], ["C", 0.6667, 1.0, 0.5204], ["C", 0.8333, 0.3333, 0.5204], ["C", 0.0, 0.6667, 0.5204], ["C", 0.0, 0.1667, 0.5204], ["Si", 0.1667, 0.5, 0.4798], ["Si", 0.3333, 0.8333, 0.4798], ["Si", 0.1667, 1.0, 0.4798], ["Si", 0.3333, 0.3333, 0.4798], ["Si", 0.5, 0.6667, 0.4798], ["Si", 0.5, 0.1667, 0.4798], ["Si", 0.6667, 0.5, 0.4798], ["Si", 0.8333, 0.8333, 0.4798], ["Si", 0.6667, 1.0, 0.4798], ["Si", 0.8333, 0.3333, 0.4798], ["Si", 0.0, 0.6667, 0.4798], ["Si", 0.0, 0.1667, 0.4798], ["C", 0.1667, 0.6667, 0.4662], ["C", 0.3333, 0.0, 0.4662], ["C", 0.1667, 0.1667, 0.4662], ["C", 0.3333, 0.5, 0.4662], ["C", 0.5, 0.8333, 0.4662], ["C", 0.5, 0.3333, 0.4662], ["C", 0.6667, 0.6667, 0.4662], ["C", 0.8333, 0.0, 0.4662], ["C", 0.6667, 0.1667, 0.4662], ["C", 0.8333, 0.5, 0.4662], ["C", 0.0, 0.8333, 0.4662], ["C", 0.0, 0.3333, 0.4662], ["Si", 0.1667, 0.6667, 0.4257], ["Si", 0.3333, 0.0, 0.4257], ["Si", 0.1667, 0.1667, 0.4257], ["Si", 0.3333, 0.5, 0.4257], ["Si", 0.5, 0.8333, 0.4257], ["Si", 0.5, 0.3333, 0.4257], ["Si", 0.6667, 0.6667, 0.4257], ["Si", 0.8333, 0.0, 0.4257], ["Si", 0.6667, 0.1667, 0.4257], ["Si", 0.8333, 0.5, 0.4257], ["Si", 0.0, 0.8333, 0.4257], ["Si", 0.0, 0.3333, 0.4257], ["C", 1.0, 0.5, 0.4124], ["C", 0.1667, 0.8333, 0.4124], ["C", 0.0, 0.0, 0.4124], ["C", 0.1667, 0.3333, 0.4124], ["C", 0.3333, 0.6667, 0.4124], ["C", 0.3333, 0.1667, 0.4124], ["C", 0.5, 0.5, 0.4124], ["C", 0.6667, 0.8333, 0.4124], ["C", 0.5, 1.0, 0.4124], ["C", 0.6667, 0.3333, 0.4124], ["C", 0.8333, 0.6667, 0.4124], ["C", 0.8333, 0.1667, 0.4124], ["Si", 1.0, 0.5, 0.3718], ["Si", 0.1667, 0.8333, 0.3718], ["Si", 0.0, 0.0, 0.3718], ["Si", 0.1667, 0.3333, 0.3718], ["Si", 0.3333, 0.6667, 0.3718], ["Si", 0.3333, 0.1667, 0.3718], ["Si", 0.5, 0.5, 0.3718], ["Si", 0.6667, 0.8333, 0.3718], ["Si", 0.5, 1.0, 0.3718], ["Si", 0.6667, 0.3333, 0.3718], ["Si", 0.8333, 0.6667, 0.3718], ["Si", 0.8333, 0.1667, 0.3718], ["C", 0.1667, 0.6667, 0.3582], ["C", 0.3333, 0.0, 0.3582], ["C", 0.1667, 0.1667, 0.3582], ["C", 0.3333, 0.5, 0.3582], ["C", 0.5, 0.8333, 0.3582], ["C", 0.5, 0.3333, 0.3582], ["C", 0.6667, 0.6667, 0.3582], ["C", 0.8333, 0.0, 0.3582], ["C", 0.6667, 0.1667, 0.3582], ["C", 0.8333, 0.5, 0.3582], ["C", 0.0, 0.8333, 0.3582], ["C", 0.0, 0.3333, 0.3582], ["H", 0.1667, 0.6667, 0.3353], ["H", 0.3333, 0.0, 0.3353], ["H", 0.1667, 0.1667, 0.3353], ["H", 0.3333, 0.5, 0.3353], ["H", 0.5, 0.8333, 0.3353], ["H", 0.5, 0.3333, 0.3353], ["H", 0.6667, 0.6667, 0.3353], ["H", 0.8333, 0.0, 0.3353], ["H", 0.6667, 0.1667, 0.3353], ["H", 0.8333, 0.5, 0.3353], ["H", 0.0, 0.8333, 0.3353], ["H", 0.0, 0.3333, 0.3353], ["Si", 0.0045, 0.499, 0.9998], ["Si", 0.1658, 0.8311, 0.998], ["Si", 0.9977, 0.0004, 0.9991], ["Si", 0.1685, 0.3329, 0.0007], ["Si", 0.333, 0.6636, 0.001], ["Si", 0.3449, 0.1645, 0.9974], ["Si", 0.4984, 0.4967, 0.9996], ["Si", 0.6695, 0.8378, 0.0008], ["Si", 0.5014, 0.9962, 0.0024], ["Si", 0.6692, 0.3295, 0.0003], ["Si", 0.8307, 0.6661, 0.9993], ["Si", 0.8352, 0.1674, 0.0038], ["C", 0.1673, 0.6678, 0.0133], ["C", 0.332, 0.996, 0.013], ["C", 0.1723, 0.1648, 0.0104], ["C", 0.3348, 0.4982, 0.0142], ["C", 0.4997, 0.8295, 0.0137], ["C", 0.5031, 0.3327, 0.0129], ["C", 0.6652, 0.6663, 0.0127], ["C", 0.8359, 0.9999, 0.0156], ["C", 0.6671, 0.1653, 0.0154], ["C", 0.8358, 0.4998, 0.0117], ["C", 0.9999, 0.8332, 0.0117], ["C", 0.003, 0.3342, 0.0148], ["Si", 0.1666, 0.6672, 0.0538], ["Si", 0.3322, 0.9991, 0.0537], ["Si", 0.1682, 0.1661, 0.053], ["Si", 0.3337, 0.4996, 0.0542], ["Si", 0.4997, 0.8322, 0.0543], ["Si", 0.5001, 0.3328, 0.0536], ["Si", 0.666, 0.6665, 0.0536], ["Si", 0.8339, 0.9995, 0.0549], ["Si", 0.6665, 0.1666, 0.0549], ["Si", 0.8338, 0.4998, 0.0534], ["Si", 0.0, 0.8335, 0.0532], ["Si", 0.0009, 0.3341, 0.0546], ["C", 0.1667, 0.5, 0.0674], ["C", 0.3333, 0.8333, 0.0674], ["C", 0.1667, 1.0, 0.0674], ["C", 0.3333, 0.3333, 0.0674], ["C", 0.5, 0.6667, 0.0674], ["C", 0.5, 0.1667, 0.0674], ["C", 0.6667, 0.5, 0.0674], ["C", 0.8333, 0.8333, 0.0674], ["C", 0.6667, 1.0, 0.0674], ["C", 0.8333, 0.3333, 0.0674], ["C", 0.0, 0.6667, 0.0674], ["C", 0.0, 0.1667, 0.0674], ["Si", 0.1667, 0.5, 0.108], ["Si", 0.3333, 0.8333, 0.108], ["Si", 0.1667, 1.0, 0.108], ["Si", 0.3333, 0.3333, 0.108], ["Si", 0.5, 0.6667, 0.108], ["Si", 0.5, 0.1667, 0.108], ["Si", 0.6667, 0.5, 0.108], ["Si", 0.8333, 0.8333, 0.108], ["Si", 0.6667, 1.0, 0.108], ["Si", 0.8333, 0.3333, 0.108], ["Si", 0.0, 0.6667, 0.108], ["Si", 0.0, 0.1667, 0.108], ["C", 0.1667, 0.6667, 0.1215], ["C", 0.3333, 0.0, 0.1215], ["C", 0.1667, 0.1667, 0.1215], ["C", 0.3333, 0.5, 0.1215], ["C", 0.5, 0.8333, 0.1215], ["C", 0.5, 0.3333, 0.1215], ["C", 0.6667, 0.6667, 0.1215], ["C", 0.8333, 0.0, 0.1215], ["C", 0.6667, 0.1667, 0.1215], ["C", 0.8333, 0.5, 0.1215], ["C", 0.0, 0.8333, 0.1215], ["C", 0.0, 0.3333, 0.1215], ["Si", 0.1667, 0.6667, 0.162], ["Si", 0.3333, 0.0, 0.162], ["Si", 0.1667, 0.1667, 0.162], ["Si", 0.3333, 0.5, 0.162], ["Si", 0.5, 0.8333, 0.162], ["Si", 0.5, 0.3333, 0.162], ["Si", 0.6667, 0.6667, 0.162], ["Si", 0.8333, 0.0, 0.162], ["Si", 0.6667, 0.1667, 0.162], ["Si", 0.8333, 0.5, 0.162], ["Si", 0.0, 0.8333, 0.162], ["Si", 0.0, 0.3333, 0.162], ["C", 1.0, 0.5, 0.1754], ["C", 0.1667, 0.8333, 0.1754], ["C", 0.0, 0.0, 0.1754], ["C", 0.1667, 0.3333, 0.1754], ["C", 0.3333, 0.6667, 0.1754], ["C", 0.3333, 0.1667, 0.1754], ["C", 0.5, 0.5, 0.1754], ["C", 0.6667, 0.8333, 0.1754], ["C", 0.5, 1.0, 0.1754], ["C", 0.6667, 0.3333, 0.1754], ["C", 0.8333, 0.6667, 0.1754], ["C", 0.8333, 0.1667, 0.1754], ["Si", 1.0, 0.5, 0.216], ["Si", 0.1667, 0.8333, 0.216], ["Si", 0.0, 0.0, 0.216], ["Si", 0.1667, 0.3333, 0.216], ["Si", 0.3333, 0.6667, 0.216], ["Si", 0.3333, 0.1667, 0.216], ["Si", 0.5, 0.5, 0.216], ["Si", 0.6667, 0.8333, 0.216], ["Si", 0.5, 1.0, 0.216], ["Si", 0.6667, 0.3333, 0.216], ["Si", 0.8333, 0.6667, 0.216], ["Si", 0.8333, 0.1667, 0.216], ["C", 0.1667, 0.6667, 0.2295], ["C", 0.3333, 0.0, 0.2295], ["C", 0.1667, 0.1667, 0.2295], ["C", 0.3333, 0.5, 0.2295], ["C", 0.5, 0.8333, 0.2295], ["C", 0.5, 0.3333, 0.2295], ["C", 0.6667, 0.6667, 0.2295], ["C", 0.8333, 0.0, 0.2295], ["C", 0.6667, 0.1667, 0.2295], ["C", 0.8333, 0.5, 0.2295], ["C", 0.0, 0.8333, 0.2295], ["C", 0.0, 0.3333, 0.2295], ["H", 0.1667, 0.6667, 0.2525], ["H", 0.3333, 0.0, 0.2525], ["H", 0.1667, 0.1667, 0.2525], ["H", 0.3333, 0.5, 0.2525], ["H", 0.5, 0.8333, 0.2525], ["H", 0.5, 0.3333, 0.2525], ["H", 0.6667, 0.6667, 0.2525], ["H", 0.8333, 0.0, 0.2525], ["H", 0.6667, 0.1667, 0.2525], ["H", 0.8333, 0.5, 0.2525], ["H", 0.0, 0.8333, 0.2525], ["H", 0.0, 0.3333, 0.2525], ["O", 0.0305, 0.4983, 0.9646], ["Si", 0.8753, 0.2375, 0.7538], ["Si", 0.5531, 0.4305, 0.6951], ["O", 0.1701, 0.3527, 0.9657], ["Ti", 0.3789, 0.7297, 0.8347], ["O", 0.6964, 0.2057, 0.6693], ["Si", 0.8298, 0.0196, 0.9535], ["O", 0.8469, 0.975, 0.851], ["O", 0.5902, 0.3233, 0.7133], ["O", 0.0148, 0.259, 0.8553], ["O", 0.4851, 0.6174, 0.9114], ["O", 0.4596, 0.0128, 0.7291], ["O", 0.6733, 0.5186, 0.9193], ["Si", 0.5684, 0.0482, 0.6563], ["O", 0.6235, 0.6573, 0.7727], ["O", 0.348, 0.8787, 0.8301], ["O", 0.7009, 0.3517, 0.623], ["O", 0.3523, 0.2795, 0.9089], ["Si", 0.8045, 0.6755, 0.9306], ["O", 0.1596, 0.8276, 0.9625], ["O", 0.0122, 0.4779, 0.8833], ["Ti", 0.199, 0.5719, 0.7733], ["O", 0.7136, 0.4859, 0.7985], ["Si", 0.2564, 0.1205, 0.8939], ["O", 0.5747, 0.8121, 0.8283], ["O", 0.4912, 0.6675, 0.6688], ["O", 0.9708, 0.474, 0.6711], ["O", 0.7806, 0.223, 0.7268], ["O", 0.8774, 0.3931, 0.8369], ["Ti", 0.4103, 0.072, 0.8352], ["O", 0.679, 0.5287, 0.6727], ["O", 0.7721, 0.2015, 0.8801], ["Si", 0.7211, 0.8161, 0.84], ["O", 0.0805, 0.101, 0.8215], ["O", 0.1996, 0.7354, 0.9104], ["O", 0.7884, 0.7507, 0.8174], ["O", 0.1555, 0.8005, 0.6243], ["O", 0.2932, 0.6399, 0.8685], ["O", 0.2817, 0.589, 0.8076], ["Si", 0.1759, 0.59, 0.8944], ["O", 0.2982, 0.1639, 0.6232], ["O", 0.6282, 0.9488, 0.67], ["Si", 0.533, 0.1495, 0.9518], ["O", 0.5984, 0.9027, 0.8948], ["O", 0.6261, 0.8139, 0.7166], ["O", 0.6251, 0.7994, 0.6216], ["O", 0.5991, 0.1859, 0.8277], ["O", 0.8384, 0.1602, 0.9692], ["O", 0.3378, 0.1426, 0.8092], ["Si", 0.2413, 0.207, 0.6935], ["O", 0.194, 0.4921, 0.919], ["Ti", 0.85, 0.3489, 0.6441], ["Ti", 0.0884, 0.6667, 0.6562], ["Si", 0.8062, 0.6815, 0.6586], ["O", 0.8079, 0.26, 0.7825], ["Ti", 0.6012, 0.163, 0.7085], ["O", 0.5101, 0.004, 0.9675], ["O", 0.1102, 0.0985, 0.878], ["O", 0.3388, 0.6582, 0.622], ["O", 0.5185, 0.0134, 0.6236], ["O", 0.8167, 0.6662, 0.9648], ["O", 0.9636, 0.7212, 0.6699], ["O", 0.3157, 0.6425, 0.966], ["Si", 0.1341, 0.8223, 0.9278], ["O", 0.0644, 0.3723, 0.7567], ["O", 0.5831, 0.1259, 0.92], ["O", 0.3473, 0.6368, 0.7495], ["Si", 0.9182, 0.3304, 0.865], ["Si", 0.6344, 0.8117, 0.6817], ["O", 0.1992, 0.2151, 0.7727], ["Ti", 0.5307, 0.6628, 0.7407], ["Si", 0.152, 0.1658, 0.6339], ["Si", 0.4809, 0.656, 0.6343], ["O", 0.8211, 0.0705, 0.9214], ["O", 0.3881, 0.1599, 0.9626], ["Si", 0.7543, 0.6495, 0.7888], ["O", 0.687, 0.8737, 0.9662], ["O", 0.89, 0.7092, 0.7669], ["Si", 0.1049, 0.2376, 0.7489], ["O", 0.9702, 0.0056, 0.9639], ["O", 0.5263, 0.5247, 0.7195], ["O", 0.4853, 0.4827, 0.9644], ["O", 0.4469, 0.0446, 0.6777], ["O", 0.0013, 0.5077, 0.621], ["O", 0.7752, 0.806, 0.6711], ["O", 0.8489, 0.1978, 0.6232], ["Ti", 0.4822, 0.4571, 0.9258], ["O", 0.932, 0.1191, 0.7518], ["O", 0.9647, 0.7308, 0.9186], ["Ti", 0.7433, 0.338, 0.8097], ["Si", 0.0656, 0.7887, 0.7646], ["O", 0.7616, 0.7958, 0.92], ["Si", 0.6248, 0.7631, 0.8991], ["Ti", 0.2884, 0.9235, 0.7069], ["O", 0.1836, 0.2737, 0.7188], ["Si", 0.0137, 0.107, 0.852], ["O", 0.6621, 0.3017, 0.9653], ["O", 0.6631, 0.7167, 0.8686], ["O", 0.2081, 0.9874, 0.9163], ["O", 0.0125, 0.02, 0.6216], ["O", 0.2326, 0.7673, 0.6822], ["O", 0.1182, 0.9354, 0.7834], ["Si", 0.1757, 0.4976, 0.9529], ["O", 0.1087, 0.6732, 0.7791], ["O", 0.358, 0.1038, 0.8698], ["O", 0.1616, 0.3128, 0.621], ["O", 0.128, 0.1634, 0.6677], ["Si", 0.1801, 0.0944, 0.7964], ["O", 0.3956, 0.3312, 0.681], ["O", 0.4864, 0.5159, 0.6223], ["Si", 0.6908, 0.0762, 0.9043], ["O", 0.8098, 0.6686, 0.6238], ["O", 0.242, 0.0683, 0.7059], ["O", 0.1401, 0.8214, 0.734]]}, "definitions": "The barrier for holes is the channel's valence edge less the insulator's, and that for electrons is the insulator's conduction edge less the channel's. By our own rule, the glass's valence edge passes over one filled level for every 20 anions, which in oxides usually puts it 0.2 to 0.7 eV under the highest, and with nitrogen can put it further. Its conduction edge passes over up to as many empty levels that are spread over fewer than ten atoms.", "run_times": ["r²SCAN and HSE06 on the channel's crystal (8 atoms): 8 s on 16 vCPUs (Intel Xeon).", "melt, quench and vibrations of the glass with PET-MAD, 6 runs (111 atoms): 951 to 2,157 s each on 4 vCPUs (AMD EPYC, Intel Xeon).", "r²SCAN relaxation of the glass in the DFT code, 6 runs (111 atoms): 108 to 285 s each on 16 vCPUs (AMD EPYC).", "levels of the glass in the DFT code, once with HSE06 and twice with dielectric-dependent PBE0, 6 runs (111 atoms): 272 to 908 s each on 16 vCPUs (AMD EPYC, Intel Xeon).", "melt and quench of the insulator on the channel with PET-MAD, 10 runs (282 atoms): 1,135 to 5,177 s each on 16 vCPUs (AMD EPYC).", "r²SCAN relaxation of the stack in the DFT code, 10 runs (378 atoms): 194 to 346 s each on 16 vCPUs (AMD EPYC, Intel Xeon)."]}